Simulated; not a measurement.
{"formula": "Sc6AuIn5", "space_group": "Cmmm", "property": "Bader charges", "method": {"name": "r²SCAN, with Bader's analysis of the density", "program": "our DFT code", "known_error": "In our tests on over 100 crystals, our DFT code's and VASP's mean charges of an element differed by 0.01 e in the median, and by about 0.3 e at most, in perchlorates, where our DFT code's match a calculation with all the electrons."}, "notes": ["Sites are numbered by element in the order of the structure's list, and are given only where an element's atoms differ by 0.05 e or more.", "A Bader charge is not an oxidation state: in a salt it's usually smaller, and in an alloy it also counts how the atoms share the space.", "Our own script averages the atoms' charges, and gives any maximum of the density on a bond between two like atoms of a non-metal or metalloid to those atoms.", "Electrons between the atoms, as in an electride, count as an atom's unless the density has a maximum there.", "The values leave out spin–orbit coupling."], "caution": "The crystal's structure or ground state is in some doubt; see the notes after the results.", "structure": {"cell": {"a": 4.514, "b": 13.56, "c": 8.503}, "sites": [["Sc", "4k", 0, 0, 0.2414], ["Sc", "8n", 0, 0.3354, 0.2457], ["Au", "2b", 0.5, 0, 0], ["In", "2c", 0.5, 0, 0.5], ["In", "4i", 0, 0.1653, 0], ["In", "4j", 0, 0.1666, 0.5]], "relaxed_in": "r²SCAN", "starting_structure": "a calculated one from the Alexandria database"}, "values": {"mean_charges_e": {"Sc": 1.33, "Au": -1.88, "In": -1.23}, "charges_of_unlike_sites_e": {"In1": -1.27, "In2": -1.17, "In3": -1.26}, "mean_basin_volumes_Å3": {"Sc": 13.2, "Au": 30.9, "In": 30.0}}, "ground_state": {"method": "r²SCAN", "program": "our DFT code", "energy_above_hull_meV_per_atom": 33, "magnetic_order": "antiferromagnetic", "kind_of_order_is_decided_in_this_method": false}, "notes_on_the_results": {"notes": ["The remaining notes are on the crystal's structure and ground state.", "The magnetic order is undecided, since the lowest states are too close to rank with confidence. DFT often gives a metal weak moments that the real one lacks, so this one's may not be real."]}, "run_times": {"this_property": ["Our DFT code, r²SCAN single point with Bader charges (12 atoms, 324 k-points, spin-polarised): 69 s on 16 vCPUs (AMD EPYC)."]}}